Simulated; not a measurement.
{"formula": "Mn2PdO6", "space_group": "P-31m", "property": "altermagnetism and spin splitting", "method": {"name": "r²SCAN+U+rVV10 (U = 1.7 eV on Mn)", "program": "dft", "known_error": "Its classing of a given order agreed with a second analysis for all 137 antiferromagnets in our tests, so it is as sure as the calculated order and structure."}, "notes": ["The remaining notes are on the crystal's structure and ground state.", "In our tests on oxides, the gap in r²SCAN with a U missed measured ones by 0.5 eV on average, and was about as often too wide as too narrow.", "r²SCAN+U+rVV10 can choose the wrong magnetic order, or give one to a crystal that really has none."], "values": {"is_altermagnet": false, "largest_spin_moment_within_a_sphere_μB": 2.66}, "structure": {"cell": {"a": 5.052, "c": 4.375}, "sites": [["Mn", "2c", "1/3", "2/3", 0], ["Pd", "1a", 0, 0, 0], ["O", "6k", 0.3462, 0, 0.2197]], "relaxed_in": "r²SCAN+U+rVV10 (U = 1.7 eV on Mn)", "starting_structure": "a calculated one from the Alexandria database"}, "ground_state": {"method": "r²SCAN+U+rVV10", "program": "dft", "energy_above_hull_meV_per_atom": 78, "magnetic_order": "antiferromagnetic"}, "notes_on_the_results": {"notes": ["In the calculated order, spins are opposed in all of the Mn–Mn pairs at 2.92 Å. The real crystal's pattern can be another.", "It isn't an altermagnet, since a translation takes one spin's atoms to the other's, which makes the two spins' bands the same at every k-point. None of the orders that were searched is one."]}}